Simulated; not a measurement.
{"formula": "Sc5Ir4Ga", "space_group": "P4/mmm", "property": "electric field gradients and quadrupole couplings", "method": {"name": "r²SCAN", "program": "dft", "known_error": "These runs use's own PAW data, which differ from the ground state's."}, "notes": ["The gradients are for atoms at rest. Vzz is the tensor's principal value of largest size. A coupling is the size of eQVzz/h, for the isotope's tabulated quadrupole moment Q (Stone, IAEA, INDC(NDS)-0833, 2021). A site's number counts its element's sites in the structure's order.", "Spin–orbit coupling is left out, which can move the gradients at and beside Ir. In our tests it moved some heavy elements' by next to nothing, and Bi's in Bi₂Se₃ by over half."], "caution": "Some of these results are doubtful; see the notes after them.", "values": {"sites": {"Sc1": {"Vzz_1e21_V_per_m2": -0.05, "asymmetry": 0.0, "isotope": "45Sc", "quadrupole_coupling_size_MHz": 0.26, "highest_NQR_line_MHz": 0.056}, "Sc2": {"Vzz_1e21_V_per_m2": -0.1, "asymmetry": 0.0, "isotope": "45Sc", "quadrupole_coupling_size_MHz": 0.523, "highest_NQR_line_MHz": 0.112}, "Sc3": {"Vzz_1e21_V_per_m2": 0.38, "asymmetry": 0.0, "isotope": "45Sc", "quadrupole_coupling_size_MHz": 2.03, "highest_NQR_line_MHz": 0.436}, "Ir1": {"Vzz_1e21_V_per_m2": -1.3, "asymmetry": 0.0, "Vzz_axis": "along c", "isotope": "191Ir", "quadrupole_coupling_size_MHz": 25.7, "highest_NQR_line_MHz": 12.8}, "Ir2": {"Vzz_1e21_V_per_m2": -1.42, "asymmetry": 0.0, "Vzz_axis": "along c", "isotope": "191Ir", "quadrupole_coupling_size_MHz": 28.0, "highest_NQR_line_MHz": 14.0}, "Ga": {"Vzz_1e21_V_per_m2": 1.82, "asymmetry": 0.0, "isotope": "69Ga", "quadrupole_coupling_size_MHz": 7.52, "highest_NQR_line_MHz": 3.76}}}, "structure": {"cell": {"a": 3.221, "c": 16.361}, "sites": [["Sc", "1a", 0, 0, 0], ["Sc", "2g", 0, 0, 0.1966], ["Sc", "2g", 0, 0, 0.3927], ["Ir", "2h", 0.5, 0.5, 0.0986], ["Ir", "2h", 0.5, 0.5, 0.2972], ["Ga", "1d", 0.5, 0.5, 0.5]], "relaxed_in": "r²SCAN", "starting_structure": "a calculated one from the Alexandria database"}, "ground_state": {"method": "r²SCAN", "program": "dft", "energy_above_hull_meV_per_atom": 3, "magnetic_order": "none"}, "notes_on_the_results": {"notes": ["At Ir1, a coarser mesh of k-points changes the gradient by 11%.", "At Ir2, a coarser mesh of k-points changes the gradient by 10%.", "By Löwdin's projections in the DFT code, Ir1's d orbitals hold 8.12 electrons, and dxy + dx²−y² − (dxz + dyz)/2 − dz² is −0.02, with z along the axis of Vzz; Ir2's d orbitals hold 8.09 electrons, and dxy + dx²−y² − (dxz + dyz)/2 − dz² is −0.03, with z along the axis of Vzz. These counts move charge from anions to cations, so they compare only between sites with like neighbours, and to about 0.03 electron. A positive imbalance makes Vzz more positive, but uneven p orbitals, which aren't counted, often outweigh it.", "The gradient at Ir1 and Ir2 is less sure than the known error says.", "At Sc1, Sc2, Sc3 and Ga, a coarser mesh of k-points may change the gradient by up to a quarter, or by 0.04 × 10²¹ V/m² where it is small."]}, "run_times": {"this_property": ["r²SCAN single point with electric field gradients (10 atoms, 2,352 k-points): 56 s on 4 vCPUs (Intel Xeon).", "r²SCAN single point with electric field gradients on a coarser k-mesh as a check (10 atoms, 1,176 k-points): 72 s on 4 vCPUs (Intel Xeon).", "r²SCAN single point (10 atoms, 484 k-points): 13 s on 4 vCPUs (AMD EPYC).", "Together these used 9.4 vCPU-minutes."]}}